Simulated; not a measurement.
{"material": "amorphous La₆₄Ti₃₆ oxide", "family": "amorphous high-κ oxides", "design": {"base": "La", "second": "Ti", "second_percent": 36, "third": null, "third_percent": 0, "fourth": null, "fourth_percent": 0, "nitrogen": 0}, "nominal_atomic_percent": {"La": 23.88, "O": 62.69, "Ti": 13.43}, "method": "One cell of this glass, which learned potentials quenched from the melt and DFT then relaxed. One cell's values scatter about the glass's. Springs kept the hot anions from pairing. So fast a quench leaves more disorder than a real glass has, and the composition may really crystallise or unmix. VASP then calculated the cells in r²SCAN+rVV10 at one k-point, without spin. A learned potential proposes how the ions follow a strain or a field, and directions in which it slides are pinned. That can leave one cell's modulus a fifth too high. The moduli are Voigt's averages, an upper bound. Neighbours are counted within 1.32 times the cation's usual distance to its three nearest anions, and their means are over the cations. The mean bond length averages each kind of bond's median. The formation energy is from the elements' crystals and molecules, with no correction. The electrons' responses are plain r²SCAN's. The spectrum is of independent electrons on a finer mesh, with the empty bands raised by HSE06's shift. Tauc's line is fitted where α is 30,000 to 200,000 per cm, and no gap is given where it ends well below the cells' lowest transitions. The index is at 633 nm, from ε∞ in a finite field, with that spectrum's dispersion.", "check_against_measurements": {"summary": "Against measurements on dense films and bulk glasses of oxides and oxynitrides, this method's mean error, and its root-mean-square error in a change, were: density 1% low and 5% (45 cases); Young's modulus 18% low and 21% (29 cases); index 1% high and 3% (34 cases); dielectric constant κ 3% low and 37% (76 cases); Tauc gap 13% low and 23% (31 cases, and 1 with no value). Over amorphous materials of all sorts, they were 1% high and 2% for 50 bond lengths, and 1% high and 13% for 53 coordination numbers. No formation energy or thermal conductivity was compared.", "properties": {"density": {"bar": "met", "least_change_taken_as_resolved": "12%"}, "Young's modulus": {"bar": "missed, with an error in a change of 21% (23% among films), against a bar of 11% and 64% for predicting no change", "least_change_taken_as_resolved": "26%"}, "refractive index": {"bar": "missed, with an error in a change of 4.1% among films, against a bar of 3.5% and 19% for predicting no change", "least_change_taken_as_resolved": "7%"}, "dielectric constant κ": {"bar": "missed, with an error in a change of 37% (45% among films), against a bar of 15% and 90% for predicting no change", "least_change_taken_as_resolved": "57%"}, "Tauc gap": {"bar": "missed, with an error in a change of 23%, against a bar of 9% and 39% for predicting no change", "least_change_taken_as_resolved": "26%"}, "mean bond length": {"bar": "missed, with an error in a change of 2.7% among films, against a bar of 2% and 22% for predicting no change", "least_change_taken_as_resolved": "4%"}, "mean coordination number": {"bar": "missed, with an error in a change of 13% (15% among films), against a bar of 10% and 69% for predicting no change", "least_change_taken_as_resolved": "17%"}}}, "known_limit": "In the comparison with measurements, five of nine films with much La or Zr had a calculated κ of 1.6 to 1.8 times the measured one, though two of LaLuO₃ had a third too little. So a rise in κ that comes from adding either may not be real.", "atoms_in_the_cell": {"La": 24, "O": 62, "Ti": 13}, "density_g_per_cm3": 5.352, "youngs_modulus_gpa": 82.524, "mean_coordination": 6.243, "mean_bond_length_angstrom": 2.316, "formation_energy_ev_per_atom": -3.615, "static_dielectric_constant": 19.86, "refractive_index": 2.069, "tauc_gap_ev": 4.735, "bulk_modulus_gpa": 80.21, "shear_modulus_gpa": 31.059, "electronic_dielectric_constant": 4.126, "hse06_gap_between_levels_at_gamma_ev": 4.648, "failures": [], "structure_from_the_learned_potential": {"cubic_cell_side_angstrom": 11.538, "positions_angstrom": {"La": [[6.614, 8.304, 11.039], [8.078, 10.479, 2.803], [4.138, 2.04, 9.035], [4.362, 3.31, 5.609], [9.928, 10.516, 10.73], [8.614, 9.427, 7.037], [1.689, 0.619, 6.732], [2.966, 10.772, 11.14], [9.509, 1.845, 5.473], [9.4, 6.5, 9.261], [3.771, 5.59, 2.389], [1.307, 3.191, 3.869], [3.736, 11.349, 3.618], [4.268, 9.701, 8.067], [0.716, 8.27, 8.353], [7.173, 5.976, 4.557], [6.399, 2.52, 2.852], [2.907, 5.825, 10.06], [9.449, 2.1, 1.493], [0.723, 4.133, 7.512], [2.938, 7.103, 5.808], [0.351, 10.353, 2.229], [6.44, 4.517, 10.954], [9.491, 7.083, 1.558]], "O": [[7.502, 5.072, 8.719], [2.311, 9.084, 6.954], [2.42, 8.43, 10.079], [2.76, 1.681, 4.803], [2.996, 11.508, 8.746], [4.482, 10.618, 5.845], [11.517, 7.076, 10.524], [7.251, 0.758, 0.964], [8.611, 2.504, 8.108], [10.559, 1.807, 10.815], [4.852, 7.539, 7.169], [7.207, 7.948, 8.59], [0.673, 1.739, 8.666], [10.396, 4.238, 9.254], [9.897, 8.861, 8.953], [10.195, 9.855, 4.13], [8.06, 6.417, 11.279], [1.416, 4.016, 9.86], [1.343, 10.656, 4.54], [2.574, 10.532, 1.811], [4.631, 1.089, 11.325], [8.248, 4.185, 2.86], [11.154, 4.838, 5.112], [7.097, 10.058, 5.148], [6.071, 5.242, 6.641], [2.739, 4.925, 4.601], [5.634, 10.048, 2.484], [2.149, 1.633, 11.284], [4.213, 1.674, 2.258], [10.59, 2.713, 3.454], [0.194, 2.189, 5.958], [2.869, 2.916, 7.318], [8.326, 3.97, 5.74], [0.306, 7.765, 5.405], [10.741, 4.975, 1.951], [9.502, 6.368, 3.926], [6.073, 2.624, 7.322], [7.39, 7.862, 2.936], [5.238, 7.3, 1.207], [2.324, 6.703, 0.673], [8.481, 3.405, 11.203], [5.479, 10.309, 10.55], [5.538, 4.448, 3.917], [4.614, 7.378, 3.944], [10.036, 11.432, 1.425], [5.179, 3.893, 1.28], [5.685, 1.25, 4.739], [5.796, 0.046, 7.82], [4.124, 3.775, 10.552], [8.344, 1.142, 3.518], [8.818, 7.216, 6.278], [6.487, 1.954, 9.838], [11.081, 10.305, 6.832], [10.967, 6.25, 7.458], [2.477, 3.692, 1.719], [8.041, 0.348, 6.709], [0.62, 9.932, 11.321], [2.148, 6.159, 7.809], [8.558, 9.176, 0.537], [5.293, 6.379, 9.729], [0.049, 8.134, 1.646], [7.961, 11.432, 9.61]], "Ti": [[3.695, 2.686, 0.82], [5.633, 8.262, 2.704], [6.141, 11.417, 5.858], [9.971, 4.575, 3.449], [1.093, 7.941, 0.086], [10.477, 6.514, 5.679], [9.429, 2.905, 9.777], [0.044, 9.625, 5.256], [0.823, 2.385, 10.286], [7.311, 1.017, 8.326], [6.078, 6.592, 8.097], [7.333, 3.927, 7.256], [6.297, 0.439, 11.014]]}}, "structure_relaxed_by_dft": {"cubic_cell_side_angstrom": 11.536, "positions_angstrom": {"La": [[6.616, 8.338, 11.028], [8.097, 10.48, 2.799], [4.088, 2.087, 9.068], [4.392, 3.28, 5.62], [9.919, 10.554, 10.738], [8.632, 9.458, 7.079], [1.652, 0.584, 6.739], [2.954, 10.783, 11.117], [9.486, 1.891, 5.461], [9.421, 6.5, 9.279], [3.791, 5.558, 2.42], [1.315, 3.194, 3.939], [3.729, 11.329, 3.621], [4.264, 9.706, 8.035], [0.728, 8.289, 8.35], [7.171, 5.946, 4.575], [6.391, 2.483, 2.841], [2.904, 5.855, 10.054], [9.458, 2.114, 1.497], [0.735, 4.142, 7.517], [2.945, 7.107, 5.803], [0.363, 10.338, 2.206], [6.425, 4.621, 11.021], [9.476, 7.11, 1.578]], "O": [[7.485, 5.089, 8.757], [2.273, 9.154, 6.913], [2.456, 8.453, 10.047], [2.75, 1.636, 4.836], [3.008, 11.536, 8.73], [4.532, 10.513, 5.764], [0.049, 7.037, 10.488], [7.254, 0.761, 0.956], [8.582, 2.501, 8.128], [10.518, 1.805, 10.791], [4.833, 7.537, 7.177], [7.189, 7.989, 8.595], [0.705, 1.729, 8.684], [10.404, 4.223, 9.307], [9.925, 8.868, 8.986], [10.233, 9.788, 4.05], [8.079, 6.454, 11.286], [1.449, 4.025, 9.837], [1.341, 10.621, 4.499], [2.589, 10.496, 1.795], [4.612, 1.108, 11.349], [8.231, 4.148, 2.922], [11.142, 4.825, 5.111], [7.184, 10.027, 5.13], [6.051, 5.241, 6.666], [2.747, 4.954, 4.62], [5.656, 10.01, 2.462], [2.139, 1.664, 11.265], [4.182, 1.669, 2.279], [10.625, 2.727, 3.424], [0.173, 2.189, 5.984], [2.873, 2.978, 7.313], [8.31, 4.0, 5.798], [0.303, 7.742, 5.427], [10.627, 4.975, 1.86], [9.505, 6.356, 3.924], [6.045, 2.608, 7.337], [7.41, 7.838, 2.938], [5.297, 7.229, 1.2], [2.361, 6.738, 0.673], [8.416, 3.408, 11.231], [5.445, 10.315, 10.534], [5.532, 4.421, 3.926], [4.658, 7.344, 3.948], [10.069, 11.455, 1.426], [5.166, 3.873, 1.306], [5.685, 1.204, 4.72], [5.822, 11.506, 7.752], [4.125, 3.82, 10.586], [8.363, 1.151, 3.517], [8.822, 7.228, 6.289], [6.46, 1.908, 9.822], [11.037, 10.337, 6.781], [10.959, 6.23, 7.468], [2.457, 3.681, 1.757], [8.067, 0.358, 6.685], [0.622, 9.927, 11.28], [2.144, 6.2, 7.8], [8.535, 9.216, 0.55], [5.286, 6.418, 9.732], [0.035, 8.13, 1.607], [7.964, 11.39, 9.559]], "Ti": [[3.685, 2.692, 0.842], [5.658, 8.226, 2.692], [6.166, 11.354, 5.82], [9.966, 4.585, 3.419], [1.11, 7.939, 0.072], [10.465, 6.5, 5.698], [9.372, 2.922, 9.8], [0.041, 9.603, 5.234], [0.8, 2.417, 10.285], [7.299, 0.993, 8.298], [6.08, 6.613, 8.104], [7.303, 3.928, 7.301], [6.27, 0.445, 11.012]]}}, "run_times": ["melt and quench on the learned potential PET-MAD-S 1.6, 6 runs (99 to 102 atoms): 5,185 to 8,917 s each on 4 vCPUs (Intel Xeon).", "r²SCAN+rVV10 relaxation in VASP, 6 runs (99 to 102 atoms): 559 to 1,352 s each on 16 vCPUs (AMD EPYC).", "r²SCAN response to a field in VASP, 4 runs (99 to 102 atoms): 1,730 to 3,214 s each on 16 vCPUs (AMD EPYC, Intel Xeon).", "r²SCAN+rVV10 force constants in VASP, 4 runs (99 to 102 atoms): 778 to 1,743 s each on 16 vCPUs (AMD EPYC, Intel Xeon).", "r²SCAN+rVV10 elastic constants in VASP, 6 runs (99 to 102 atoms): 1,292 to 4,416 s each on 16 vCPUs (AMD EPYC, Intel Xeon).", "HSE06 levels in VASP, 4 runs (99 to 102 atoms): 370 to 573 s each on 16 vCPUs (AMD EPYC, Intel Xeon).", "r²SCAN optical spectrum in VASP, 4 runs (99 to 102 atoms): 995 to 2,092 s each on 16 vCPUs (AMD EPYC, Intel Xeon).", "r²SCAN response to a field in VASP (again, by damped steps, as the Born charges had missed their sum rule) (102 atoms): 2,211 s on 16 vCPUs (AMD EPYC)."]}